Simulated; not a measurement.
{"formula": "SrCaZnF6", "space_group": "P-31c", "property": "Bader charges", "method": {"name": "r²SCAN, with Bader's analysis of the density", "program": "our DFT code", "known_error": "In our tests on over 100 crystals, our DFT code's and VASP's mean charges of an element differed by 0.01 e in the median, and by about 0.3 e at most, in perchlorates, where our DFT code's match a calculation with all the electrons."}, "notes": ["A Bader charge is not an oxidation state: in a salt it's usually smaller, and in an alloy it also counts how the atoms share the space.", "Our own script averages the atoms' charges, and gives any maximum of the density on a bond between two like atoms of a non-metal or metalloid to those atoms.", "The remaining notes are on the crystal's structure and ground state.", "The gap of a halide in r²SCAN is typically 25 to 35% too narrow, by our tests."], "values": {"mean_charges_e": {"Sr": 1.75, "Ca": 1.67, "Zn": 1.51, "F": -0.82}, "mean_basin_volumes_Å3": {"Sr": 17.8, "Ca": 11.7, "Zn": 8.6, "F": 16.7}}, "structure": {"cell": {"a": 5.608, "c": 10.222}, "sites": [["Sr", "2b", 0, 0, 0], ["Ca", "2c", "1/3", "2/3", 0.25], ["Zn", "2d", "2/3", "1/3", 0.25], ["F", "12i", 0.028, 0.3667, 0.6395]], "relaxed_in": "r²SCAN", "starting_structure": "a calculated one from the Alexandria database"}, "ground_state": {"method": "r²SCAN", "program": "our DFT code", "energy_above_hull_meV_per_atom": 72, "magnetic_order": "none"}, "run_times": {"this_property": ["Our DFT code, r²SCAN single point with Bader charges (18 atoms, 196 k-points): 20 s on 4 vCPUs (AMD EPYC)."]}}